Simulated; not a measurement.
{"formula": "CsBiCuTe3", "space_group": "P2_1/m", "property": "Bader charges", "method": {"name": "r²SCAN+rVV10, with Bader's analysis of the density", "program": "our DFT code", "known_error": "In our tests on over 100 crystals, our DFT code's and VASP's mean charges of an element differed by 0.01 e in the median, and by about 0.3 e at most, in perchlorates, where our DFT code's match a calculation with all the electrons."}, "notes": ["Sites are numbered by element in the order of the structure's list, and are given only where an element's atoms differ by 0.05 e or more.", "A Bader charge is not an oxidation state: in a salt it's usually smaller, and in an alloy it also counts how the atoms share the space.", "Our own script averages the atoms' charges, and gives any maximum of the density on a bond between two like atoms of a non-metal or metalloid to those atoms.", "Electrons between the atoms, as in an electride, count as an atom's unless the density has a maximum there.", "The values leave out spin–orbit coupling."], "values": {"mean_charges_e": {"Cs": 0.77, "Bi": 0.85, "Cu": 0.24, "Te": -0.62}, "charges_of_unlike_sites_e": {"Te1": -0.46, "Te2": -0.7, "Te3": -0.69}, "mean_basin_volumes_Å3": {"Cs": 39.6, "Bi": 25.7, "Cu": 15.3, "Te": 43.9}}, "structure": {"cell": {"a": 10.432, "b": 4.316, "c": 10.66, "beta": 113.71}, "sites": [["Cs", "2e", 0.2374, 0.25, 0.2142], ["Bi", "2e", 0.138, 0.25, 0.6745], ["Cu", "2e", 0.5743, 0.25, 0.0705], ["Te", "2e", 0.4683, 0.25, 0.8088], ["Te", "2e", 0.8197, 0.25, 0.5174], ["Te", "2e", 0.8402, 0.25, 0.1095]], "relaxed_in": "r²SCAN+rVV10", "starting_structure": "a calculated one from the Alexandria database"}, "ground_state": {"method": "r²SCAN+rVV10", "program": "our DFT code", "energy_above_hull_meV_per_atom": 59, "magnetic_order": "none"}, "notes_on_the_results": {"notes": ["The basins leave out 3% of the cell, where the density is under 0.001 electrons per bohr³."]}, "run_times": {"this_property": ["Our DFT code, r²SCAN+rVV10 single point with Bader charges (12 atoms, 192 k-points): 41 s on 16 vCPUs (Intel Xeon)."]}}